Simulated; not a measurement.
{"formula": "MgZn4S5", "space_group": "P3m1", "property": "point defect", "of": {"defect": "Al on Mg's site", "site": ["Mg", "1a", 0, 0, 0.2048]}, "method": {"name": "r²SCAN supercell at one k-point, searched from several starting structures in PBEsol, corrected for its size, and set against HSE06's band edges", "program": "VASP 6.6.1, with our DFT code for the band edges and the permittivity, and pydefect 0.10.1 for the correction", "known_error": "Twenty donors' levels were 0.15 eV from measured ones on average, but the seven deeper than 0.1 eV were 0.4 off and the worst 1.4; formation energies were 0.5 eV off for Schottky and Frenkel pairs, nearly all in halides, and a like calculation of neutral oxygen vacancies was 0.8 eV off."}, "notes": ["The remaining notes are on the crystal's structure and ground state.", "The gap in r²SCAN is typically 20 to 30% too narrow, by our tests."], "caution": "Some of these results are doubtful; see the notes after them.", "values": {"host_band_gap_eV": 3.45, "stable_charges": [1, 0], "transition_levels": [{"charges": "+1/0", "above_valence_band_eV": 3.4, "below_conduction_band_eV": 0.05, "kind": "shallow donor"}], "formation_energy_with_fermi_level_at_valence_band_top_eV": {"+1": -2.25, "0": 1.15, "-1": 5.08}, "formation_energy_with_fermi_level_in_mid_gap_eV": -0.53, "growth_for_these_energies": {"favours_the_defect": "most", "chemical_potentials_from_elements_at_0_K_eV": {"Al": -0.28, "Mg": -1.39}, "in_equilibrium_with": ["the phases into which the crystal would decompose, in its place", "elemental Zn", "solid MgS from the Materials Project", "solid ZnS from the Materials Project", "solid ZnAl₂S₄ from the Materials Project"]}}, "structure": {"cell": {"a": 3.844, "c": 31.549}, "sites": [["Mg", "1a", 0, 0, 0], ["Mg", "1a", 0, 0, 0.2048], ["Zn", "1a", 0, 0, 0.4055], ["Zn", "1a", 0, 0, 0.6023], ["Zn", "1a", 0, 0, 0.7991], ["Zn", "1b", "1/3", "2/3", 0.1022], ["Zn", "1b", "1/3", "2/3", 0.3071], ["Zn", "1b", "1/3", "2/3", 0.5039], ["Zn", "1b", "1/3", "2/3", 0.7007], ["Zn", "1b", "1/3", "2/3", 0.8974], ["S", "1a", 0, 0, 0.1269], ["S", "1a", 0, 0, 0.3313], ["S", "1a", 0, 0, 0.5281], ["S", "1a", 0, 0, 0.725], ["S", "1a", 0, 0, 0.9221], ["S", "1b", "1/3", "2/3", 0.0283], ["S", "1b", "1/3", "2/3", 0.2331], ["S", "1b", "1/3", "2/3", 0.4297], ["S", "1b", "1/3", "2/3", 0.6266], ["S", "1b", "1/3", "2/3", 0.8233]], "relaxed_in": "r²SCAN", "starting_structure": "a calculated one from the Alexandria database"}, "ground_state": {"method": "r²SCAN", "program": "our DFT code", "energy_above_hull_meV_per_atom": 18, "magnetic_order": "none"}, "notes_on_the_results": {"notes": ["Charges from +1 to −1 were calculated, in a supercell of 180 atoms whose images lie 11.5 Å apart. There, at one mean-value k-point, away from Γ, VASP relaxed 13 defect structures with PBEsol, and then, with r²SCAN, the best at each charge that the defect held. A relaxation stops, often at its first step in the second functional, once it is predicted to gain under 4 meV more in the first or 8 meV in the second, and that gain is counted. One that runs out of steps may have up to 50 meV left. The size correction (after Kumagai and Oba) uses a static permittivity of 8.0 to 8.2 by axis. Of two sites it is on the one that is lowest at a charge of +1, by 0.06 eV in PBEsol. Its other charges were started only there, and on another site its levels may differ.", "Aligned by the mean electrostatic potential, HSE06's valence-band top lies 0.46 eV below r²SCAN's, and its conduction-band bottom 0.18 eV above r²SCAN's, whose gap is 2.81 eV with the supercell's settings. Unless it is said below, a deep level stays put while those edges move, so its depth changes by that edge's shift.", "The level (+1/0) is shallow: no deeper state of its electron was found by a search that began in PBEsol, and a hydrogen-like model with a calculated band mass of 0.22 free-electron masses binds it by roughly 0.046 eV. No negative state was found to be stable in the gap (though the crossing (+1/−1) lies only 0.22 eV inside the conduction band).", "At a charge of +1, it has 4 S at 2.26 to 2.30 Å, where Mg had 4 S at 2.39 to 2.46 Å.", "At a charge of −1 it or the atoms near it can rearrange, but the best such structure that was found misses being stable by 0.48 eV where it comes nearest: it has 3 S at 2.33 to 2.39 Å and 2 Mg at 2.79 Å, where Mg had 4 S at 2.39 to 2.46 Å (of which 1 S is now 3.34 Å away), and lies 1.1 Å off the site.", "These energies put the crystal 18 meV per atom above its competing phases of other formulas, which is within the functional's error, so it is taken as level with them, which narrows the chemical potentials' range or fixes them.", "With the Fermi level less than 2.25 eV above the valence-band top its energy is below zero, so it would form until it had pushed the Fermi level back.", "Only the nearest neighbours are listed, so longer bonds may be left out. HSE06 often makes so wide a gap too narrow, by a few tenths of an eV or, in the widest, by over 2 eV, so levels may lie further from one edge or both than is given, and one just inside the true gap may be missed. The edges' error also passes into the formation energies of charged states, and of those with a shallow or localised carrier."]}, "run_times": {"this_property": ["Our DFT code, r²SCAN single point (20 atoms, 36 k-points): 17 s on 4 vCPUs (AMD EPYC).", "Our DFT code, HSE06 single point (20 atoms, 36 k-points): 94 s on 16 vCPUs (AMD EPYC).", "Our DFT code, r²SCAN single point with band energies (20 atoms, 64 k-points, bands at 4 k-points): 37 s on 4 vCPUs (AMD EPYC).", "Our DFT code, r²SCAN DFPT Γ-point phonons, permittivity and Born charges with their ground state (20 atoms, 49 k-points, further k-points of its own for the field's response): 2.1 min on 16 vCPUs (AMD EPYC).", "pydefect, finite-size charge corrections, 17 runs: 3 to 14 s each on 4 vCPUs (AMD EPYC), summing to 85 s.", "Its runs, timed or not, include those on the perfect crystal, and any on an element, but not those behind its hull of competing phases."]}}